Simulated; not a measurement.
{"formula": "Zr3PtCu2Al3", "space_group": "P-62m", "property": "electron–phonon coupling and superconductivity", "method": {"name": "Harmonic phonons and their coupling to the electrons by linear response in r²SCAN, without spin–orbit coupling, and then the isotropic Eliashberg equations, with an assumed μ* of 0.13, the conventional value (arXiv:cond-mat/9604124), which we take at the phonons' root mean square energy", "program": "dft", "known_error": "In our tests on 39 superconductors it gave 0.3 to 5.5 times the measured transition temperature, and typically 1.3 times, on 20 its λ was typically 1.5 times the value inferred from experiment, and a few metals that hardly superconduct, or don't, got transitions of up to 12 K."}, "notes": ["The mesh of phonons stands for a supercell 12 Å wide. The electrons' smearing of 0.4 eV, with which the phonons were calculated, can hide a weak charge-density wave. For the sums over the Fermi surface, the phonons and their coupling were interpolated onto a much denser mesh.", "Spin–orbit coupling is left out, which may matter with Pt.", "A transition temperature of zero means that none was found down to 0.1 K."], "caution": "Some of these results are doubtful; see the notes after them.", "values": {"electron_phonon_coupling_lambda": 0.26, "lambda_by_the_element_that_moves": {"Zr": 0.12, "Pt": 0.03, "Cu": 0.07, "Al": 0.04}, "three_lowest_branches_share_of_lambda_percent": 13, "most_strongly_coupled_share_of_the_zone_that_gives_half_of_lambda_percent": 33, "superconducting_temperature_K": 0.0, "superconducting_temperature_at_other_mu_star_K": {"0.10": 0, "0.16": 0}, "superconducting_temperature_anisotropic_K": 0.0, "sommerfeld_coefficient_with_phonon_enhancement_mJ_per_K2_per_mol_of_formula_units": 11, "states_of_both_spins_at_fermi_level_per_eV_per_atom": 0.42, "plasma_energy_eV": 2.6, "root_mean_square_fermi_speed_1e6_m_per_s": 0.32, "coupling_weighted_logarithmic_mean_phonon_energy_meV": 18, "coupling_weighted_root_mean_square_phonon_energy_meV": 20, "lambda_times_mean_square_phonon_energy_meV2": 110, "phonon_energy_below_which_half_of_lambda_lies_meV": 18, "highest_phonon_energy_meV": 45}, "structure": {"cell": {"a": 6.594, "c": 4.047}, "sites": [["Zr", "3f", 0.421, 0, 0], ["Pt", "1a", 0, 0, 0], ["Cu", "2d", "1/3", "2/3", 0.5], ["Al", "3g", 0.7504, 0, 0.5]], "relaxed_in": "r²SCAN", "starting_structure": "a calculated one from the Open Quantum Materials Database"}, "ground_state": {"method": "r²SCAN", "program": "dft", "energy_above_hull_meV_per_atom": 0, "magnetic_order": "none"}, "notes_on_the_results": {"notes": ["With an eighth of the points on the mesh for the Fermi surface, λ comes out 5% lower. The full mesh's density of states is within 3% of the converged one. The phonons' own mesh wasn't refined. At q = (0, 0, 0.5) and q = (0.5, 0, 0.5) in the reciprocal axes of the cell that is given, where a distortion would double the primitive cell, the phonons are merely interpolated, so an instability there could be missed."]}, "run_times": {"this_property": ["r²SCAN single point, 2 runs (9 atoms): 14 s (96 k-points) and 34 s (768 k-points) on 4 vCPUs (Intel Xeon).", "r²SCAN relaxation (9 atoms, 324 k-points, 2 steps): 23 s on 4 vCPUs (Intel Xeon).", "r²SCAN DFPT electron–phonon coupling with its ground state, Boltzmann resistivity and Eliashberg equations (9 atoms, 324 k-points, 12-point q-mesh, 6,144-point fine k- and q-mesh): 11 min on 60 vCPUs (Intel Xeon).", "Together these used 11 vCPU-hours."]}}